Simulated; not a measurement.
{"formula": "BaMg3TiN4", "space_group": "Cm", "property": "Bader charges", "method": {"name": "r²SCAN, with Bader's analysis of the density", "program": "our DFT code", "known_error": "In our tests on over 100 crystals, our DFT code's and VASP's mean charges of an element differed by 0.01 e in the median, and by about 0.3 e at most, in perchlorates, where our DFT code's match a calculation with all the electrons."}, "notes": ["Sites are numbered by element in the order of the structure's list, and are given only where an element's atoms differ by 0.05 e or more.", "A Bader charge is not an oxidation state: in a salt it's usually smaller, and in an alloy it also counts how the atoms share the space.", "Our own script averages the atoms' charges, and gives any maximum of the density on a bond between two like atoms of a non-metal or metalloid to those atoms.", "The remaining notes are on the crystal's structure and ground state.", "The gap in r²SCAN is typically 20 to 30% too narrow, by our tests."], "structure": {"cell": {"a": 11.807, "b": 3.516, "c": 8.434, "beta": 134.28}, "sites": [["Ba", "2a", 0, 0, 0], ["Mg", "2a", 0.1848, 0, 0.5553], ["Mg", "2a", 0.3748, 0, 0.1948], ["Mg", "2a", 0.651, 0, 0.8303], ["Ti", "2a", 0.8204, 0, 0.4572], ["N", "2a", 0.2541, 0, 0.8546], ["N", "2a", 0.4044, 0, 0.6183], ["N", "2a", 0.62, 0, 0.3696], ["N", "2a", 0.7781, 0, 0.1967]], "relaxed_in": "r²SCAN", "starting_structure": "a calculated one, made by putting other elements into a structure from the Materials Project or the Crystallography Open Database and relaxing it with the learned potential PET-OMat"}, "values": {"mean_charges_e": {"Ba": 1.37, "Mg": 1.68, "Ti": 1.95, "N": -2.09}, "charges_of_unlike_sites_e": {"N1": -2.32, "N2": -1.95, "N3": -2.05, "N4": -2.03}, "mean_basin_volumes_Å3": {"Ba": 22.8, "Mg": 5.4, "Ti": 8.8, "N": 19.4}}, "ground_state": {"method": "r²SCAN", "program": "our DFT code", "energy_above_hull_meV_per_atom": 0, "magnetic_order": "none"}, "run_times": {"this_property": ["Our DFT code, r²SCAN single point with Bader charges (9 atoms, 375 k-points): 17 s on 4 vCPUs (AMD EPYC)."]}}